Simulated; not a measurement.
{"formula": "Sr3Mn2NbO9", "space_group": "P-3m1", "property": "band gap and magnetic moments under pressure", "method": {"name": "r²SCAN+U (U = 1.7 eV on Mn), from cells of slightly less and more volume with the shape and atoms relaxed, at 0 K", "program": "dft", "known_error": "In our tests of r²SCAN on nine mostly stiff crystals without moments, the gap's dE/d ln V was on average 1.0 eV from the measured one and its dE/dP 7 meV per GPa, though a soft crystal's error per GPa can be many times that, and those tests say nothing of a magnet's slopes."}, "notes": ["The remaining notes are on the crystal's structure and ground state.", "In our tests on oxides, the gap in r²SCAN with a U missed measured ones by 0.5 eV on average, and was about as often too wide as too narrow.", "r²SCAN+U can choose the wrong magnetic order, or give one to a crystal that really has none."], "caution": "The crystal's structure or ground state is in some doubt; see the notes after the results.", "structure": {"cell": {"a": 5.526, "c": 6.791}, "sites": [["Sr", "1a", 0, 0, 0], ["Sr", "2d", "1/3", "2/3", 0.3204], ["Mn", "2d", "1/3", "2/3", 0.8411], ["Nb", "1b", 0, 0, 0.5], ["O", "3e", 0.5, 0, 0], ["O", "6i", 0.1678, 0.8322, 0.6684]], "relaxed_in": "r²SCAN+U (U = 1.7 eV on Mn)", "starting_structure": "a calculated one from the Alexandria database"}, "values": {"gap_slope_with_pressure_meV_per_GPa": -10.9, "gap_slope_with_log_volume_eV": 1.86, "least_direct_gap_slope_with_log_volume_eV": 1.83, "log_moment_slope_with_log_volume": 0.45, "hydrostatic_bulk_modulus_GPa": 171}, "ground_state": {"method": "r²SCAN+U", "program": "dft", "energy_above_hull_meV_per_atom": 0, "band_gap_eV": 0.77, "magnetic_order": "antiferromagnetic"}, "notes_on_the_results": {"notes": ["With 2% less and more volume (steps of 0.02 in ln V), and the shape and atoms relaxed, in the same magnetic order, the pressure changes by +3.59 and −3.24 GPa, which is a bulk modulus of 171 GPa. Each 1% of volume changes a by 0.33% and c by 0.33%.", "The r²SCAN+U gap changes by −38 meV when squeezed and by +36 meV when stretched, so dE/d ln V is 1.86 eV and dE/dP is −10.9 meV per GPa.", "The least direct gap changes by −38 meV when squeezed and by +36 meV when stretched, so its dE/d ln V is 1.83 eV and its dE/dP is −10.7 meV per GPa.", "The integral of the spin density's size, which is 0.50 μB per atom, changes by −0.87% when squeezed and by +0.91% when stretched, so d ln m/d ln V is 0.45.", "The remaining notes are on the crystal's structure and ground state.", "In its magnetic order, a distortion strains the crystal by up to 2.5% and shifts atoms by up to 0.06 Å, which is averaged out in the structure that is given."]}, "run_times": {"this_property": ["r²SCAN+U relaxation in a fixed cell, 7 runs (30 atoms, 120 k-points, spin-polarised): from 33 s (1 step) to 67 s (5 steps) on 16 vCPUs (AMD EPYC), summing to 5.8 min.", "r²SCAN+U single point with band energies, 3 runs (30 atoms, 120 k-points, bands at 54 k-points, spin-polarised): 33 to 48 s each on 16 vCPUs (AMD EPYC), summing to 1.9 min.", "Together these used 2.1 vCPU-hours."]}}